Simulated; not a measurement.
{"formula": "La2CoCrO6", "space_group": "P2_1/c", "property": "magnetic ground state among collinear orders", "method": {"name": "r²SCAN+U (U = 2.3 eV on Co and 1 eV on Cr)", "program": "dft", "known_error": "On oxides and halides with a U in our tests, it told rightly whether a magnet has a net moment or is an antiferromagnet in 158 of 184, missed measured ordered moments by 0.3 μB on average, and gave an order to 10 of 11 that really have none. Its competing phases and elements may have used one too. Put on one zero, their energies agreed within 0.13 meV per atom in nine of ten, but about one magnetic run in fifty ended in another state."}, "notes": ["The moments are spins alone, and a site's is that within a sphere whose radius is about 0.4 of its atom's shortest bond.", "In our tests on oxides, the gap in r²SCAN with a U missed measured ones by 0.5 eV on average, and was about as often too wide as too narrow."], "caution": "Some of these results are doubtful; see the notes after them.", "structure": {"cell": {"a": 5.478, "b": 5.437, "c": 9.446, "beta": 125.35}, "sites": [["La", "4e", 0.2453, 0.0202, 0.7495], ["Co", "2a", 0, 0, 0], ["Cr", "2d", 0.5, 0, 0.5], ["O", "4e", 0.1886, 0.228, 0.4656], ["O", "4e", 0.2364, 0.7232, 0.4654], ["O", "4e", 0.3118, 0.0065, 0.2473]], "relaxed_in": "r²SCAN+U (U = 2.3 eV on Co and 1 eV on Cr)", "starting_structure": "a guess, made by putting other elements into another crystal's structure, and relaxing or resizing it with learned potentials"}, "values": {"magnetic_order": "ferromagnetic", "kind_of_order_is_decided_in_this_method": true, "net_moment_μB_per_formula_unit": 3.0, "magnetisation_T": 0.3, "site_moments_μB": {"Co": 0.07, "Cr": 2.39}, "list_of_orders": [{"order": "parallel spins", "energy_meV_per_magnetic_atom": 0}, {"order": "spins opposed in 3/5 of the Cr–Cr pairs at 5.45 Å and all at 5.48 Å", "energy_meV_per_magnetic_atom": 26}, {"order": "spins opposed in 3/10 of the Cr–Cr pairs at 5.45 Å and none at 5.48 Å", "energy_meV_per_magnetic_atom": 29}, {"order": "spins opposed in 4/5 of the Cr–Cr pairs at 5.45 Å and none at 5.48 Å", "energy_meV_per_magnetic_atom": 38}]}, "ground_state": {"method": "r²SCAN+U", "program": "dft", "energy_above_hull_meV_per_atom": 0}, "notes_on_the_results": {"notes": ["By their coarse meshes of k-points, the list's energies can be several meV off.", "This is the lowest state found from 15 collinear starts. The list's distances and energies, per Cr, are from rougher runs with fewer k-points, on the structure relaxed from parallel spins. With the two compared states relaxed and with the full k-points, the best other state lies 24 meV per Cr higher. The list leaves out further states, from +38 up.", "A run that starts from free atoms' orbitals, with high parallel spins, ends instead in another insulating state with moments of 3.0 μB. That lies 50 meV per atom above the lowest state that a search of the orbitals finds, with both on a starting guess that a learned potential had relaxed and DFT hadn't."]}}